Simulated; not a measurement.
{"formula": "SnReF6", "space_group": "Fm-3m", "property": "magnetic ordering temperature, exchange couplings and magnons", "method": {"name": "r²SCAN fit to collinear orders' energies, with a classical Monte Carlo", "program": "The DFT code and UppASD 6.0.2", "known_error": "On insulators in our tests, it came within a quarter of the measured ordering temperature for 8 of 17, and was mostly too high."}, "notes": ["The couplings are from the energies of collinear orders, with the relaxed crystal held. 10 runs were made, in cells of up to 32 atoms. The k-meshes have 16 to 36 points.", "The Curie–Weiss temperature is much rougher than an ordering temperature, and can have the wrong sign where couplings compete.", "A coupling's neighbours are the number of such pairs that an atom of its first site has, on average.", "With the same couplings, quantum spins S would have mean-field and Curie–Weiss temperatures (S + 1)/S times as large as these classical ones.", "The values leave out spin–orbit coupling.", "The remaining notes are on the crystal's structure and ground state.", "With spin–orbit coupling a gap in r²SCAN is usually too narrow, so it needn't be nearer the real one than the gap without.", "The magnetic orders were compared without spin–orbit coupling, which is strong on Re, and can change which is lowest.", "r²SCAN can choose the wrong magnetic order, or give one to a crystal that really has none."], "caution": "Some of these results are doubtful; see the notes after them.", "values": {"neel_temperature_K": 2.0, "mean_field_temperature_K": 2.9, "curie_weiss_temperature_K": -5.7, "model_keeps_the_order": true, "magnon_bandwidth_meV": 0.74, "mean_spins_with_what_they_induce_μB": {"Re": 3.0}, "chief_couplings": [{"pair": "Re–Re", "distance_Å": 6.14, "neighbours": 12, "spins": "half opposed", "J_meV": -0.06}, {"pair": "Re–Re", "distance_Å": 8.68, "neighbours": 6, "spins": "opposed", "J_meV": -0.12}]}, "structure": {"cell": {"a": 8.679}, "sites": [["Sn", "4a", 0, 0, 0], ["Re", "4b", 0.5, 0.5, 0.5], ["F", "24e", 0.2739, 0, 0]], "relaxed_in": "r²SCAN", "starting_structure": "a calculated one, made by putting other elements into a structure from the Materials Project or the Crystallography Open Database and relaxing it with the learned potential PET-OMat"}, "ground_state": {"method": "r²SCAN", "program": "dft", "energy_above_hull_meV_per_atom": 68, "magnetic_order": "antiferromagnetic"}, "notes_on_the_results": {"notes": ["They are fitted to E = −Σ J e·e over pairs of unit vectors, so a positive J favours parallel spins. There are 2 couplings, out to 8.7 Å, which take in those of longer bonds. The fit misses the energies by 0.00 meV per spin, where those energies span 1.1 meV per spin.", "All of one atom's couplings add up to: Re +0.74 meV. In such a sum each counts as positive where it favours this order. In the model, parallel spins lie 1.1 meV per spin above this order, with the structure held.", "In the model this order is stable against every small turn, so no spiral, canting or other order lies lower.", "The order's stiffness depends on distant couplings, which stand in for all longer ones, so the Monte Carlo's figure is rough. Couplings that oppose this order cancel 33% of those that favour it. The Monte Carlo's figure is sensitive to errors in that share.", "The magnons are from linear spin-wave theory without anisotropy, and long waves travel at 0.56 km/s in the fastest direction and 0.40 in the slowest. But the long waves depend too much on distant couplings for that to be given as a value.", "The remaining notes are on the crystal's structure and ground state.", "Another structure of this formula, one built by analogy with a form of MnSnF₆, in space group R-3, lies 14 meV per atom below the crystal.", "Without a U, the gap in r²SCAN of a compound with moments on an open d shell can be several times too narrow."]}, "run_times": {"this_property": ["r²SCAN single point, 6 runs (spin-polarised): from 11 s (16 atoms, 36 k-points) to 28 s (32 atoms, 16 k-points) on 4 vCPUs (Intel Xeon), summing to 1.7 min.", "r²SCAN single point, 4 runs (32 atoms, spin-polarised): from 5 s (18 k-points) to 31 s (16 k-points) on 16 vCPUs, summing to 57 s.", "UppASD, classical Heisenberg Monte Carlo temperature scan with the model's ground state and spin waves (2 spins and 18 couplings per cell, supercells of some thousands of spins): 16 s on 16 vCPUs (AMD EPYC).", "Together these used 26 vCPU-minutes."]}}